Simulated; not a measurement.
{"formula": "YbSiF7", "space_group": "P2_1", "property": "refractive index and optical absorption", "method": {"name": "r²SCAN by independent particles, moved to HSE06's gap, without excitons, local fields, phonons or spin–orbit coupling", "program": "dft", "known_error": "We have no test on compounds of ytterbium, and in our tests on 54 other crystals with direct gaps over 1.2 eV, it missed the refractive index measured below the gap by 3% on average."}, "notes": ["Spin–orbit coupling, which is left out, splits a partly filled f shell, and may change the gap and this spectrum markedly.", "The onsets share the error of HSE06's gap. We have no test on such magnets, and in our tests on 44 magnetic insulators of 3d metals HSE06 missed the measured gap by 0.7 eV on average.", "The remaining notes are on the crystal's structure and ground state.", "r²SCAN binds trivalent Yb too weakly, by about 0.6 eV for each Yb atom beyond its usual error, and divalent YbCl₂ by 0.4, in our tests against measurement. It also puts Yb's filled 4f levels too high, which narrows the gap of a compound of divalent Yb or closes it.", "Beside the open 4f shell of trivalent Ce, Eu or Yb, the gap in r²SCAN usually opens at the 4f levels, and was 4 to 8 times too narrow in our tests on five oxides.", "With spin–orbit coupling a gap in r²SCAN is usually too narrow, so it needn't be nearer the real one than the gap without.", "r²SCAN can choose the wrong magnetic order, or give one to a crystal that really has none."], "caution": "Some of these results are doubtful; see the notes after them.", "structure": {"cell": {"a": 5.662, "b": 5.156, "c": 7.615, "beta": 102.03}, "sites": [["Yb", "2a", 0.1629, 0, 0.1891], ["Si", "2a", 0.308, 0.0178, 0.7206], ["F", "2a", 0.0873, 0.7952, 0.7115], ["F", "2a", 0.1006, 0.2606, 0.7], ["F", "2a", 0.0908, 0.6426, 0.0353], ["F", "2a", 0.2686, 0.0064, 0.4955], ["F", "2a", 0.3534, 0.0343, 0.9465], ["F", "2a", 0.4747, 0.2859, 0.2607], ["F", "2a", 0.4791, 0.7474, 0.2769]], "relaxed_in": "r²SCAN", "starting_structure": "a guess, made by putting other elements into another crystal's structure, and relaxing or resizing it with learned potentials"}, "values": {"refractive_index_at_long_wavelengths": 1.4, "electronic_permittivity": 1.95, "refractive_index_at_589_nm": 1.4, "refractive_index_at_589_nm_by_polarisation": {"at 32° from a": 1.39, "along b": 1.4, "at 44° from c": 1.41}, "birefringence_at_long_wavelengths": 0.014, "birefringence_at_589_nm": 0.015, "abbe_number": 160, "onset_of_direct_absorption_at_1_per_μm_eV": 6.27, "onset_above_band_gap_eV": 0.0, "onset_of_direct_absorption_at_10_per_μm_eV": 13.4, "direct_absorption_at_589_nm_per_μm": 0, "efficiency_of_an_ideal_solar_cell_0.5_μm_thick_by_direct_absorption_percent": 0.0}, "ground_state": {"method": "r²SCAN", "program": "dft", "energy_above_hull_meV_per_atom": 0, "magnetic_order": "ferromagnetic", "kind_of_order_is_decided_in_this_method": false}, "notes_on_the_results": {"notes": ["The shift to HSE06's gap, of 5.09 eV, is probably set by d or f levels. It would then be false for the other transitions, and this spectrum far from the real one.", "Every transition is moved up by 5.09 eV, which makes the least direct gap 6.27 eV, as in HSE06. That is also its band gap.", "The transition across r²SCAN's least direct gap, at Γ, is forbidden or nearly so: its Kane energy 2|p|²/m is under 0.01 eV. No transition at that point up to 3.0 eV higher has a mean Kane energy of 1 eV.", "The polarisations' onsets lie close together: their spread, from where one reaches 1 per μm to where all do, is 0.02 eV.", "Up to 13 eV, the mean ε₂, smoothed by 0.1 eV, has a peak of 0.15 at 7.7 eV.", "The shift exceeds the gap that it corrects, so the strength of the absorption near the edge is uncertain. Where that absorption is strong, the index is uncertain too, even at long wavelengths. In a magnet one shift for all transitions is crude, and those within an ion's own shell, which colour many such crystals, are missing. r²SCAN misplaces the f levels of Yb, so the transitions from or to them are unreliable.", "The remaining notes are on the crystal's structure and ground state.", "The magnetic order is undecided, since the lowest states are too close to rank with confidence."]}, "run_times": {"this_property": ["HSE06 single point with band energies (18 atoms, 36 k-points, bands at 4 k-points, spin-polarised): 14 min on 16 vCPUs (Intel Xeon).", "r²SCAN single point with independent-particle optics, 2 runs (18 atoms, 210 k-points, spin-polarised): 5.9 min (60 empty bands, k·p interpolation between the k-points) and 10 min (1 k-point for the optics, 33 empty bands) on 16 vCPUs.", "Together these used 8.0 vCPU-hours."]}}